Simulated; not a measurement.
{"formula": "CsHgNiCl6", "space_group": "C2", "property": "relaxed structure and formation energy", "method": {"name": "r²SCAN+U+rVV10 (U = 2.4 eV on Ni)", "program": "dft", "known_error": "On oxides and halides with a U in our tests, it missed measured formation enthalpies by 0.03 eV per atom and volumes by 2% on average."}, "notes": ["A learned potential took the relaxation's first steps, and DFT finished it. No distortion of lower symmetry was looked for, except any that an order of spins or orbitals brings, so the crystal may be unstable against one.", "The values with spin–orbit coupling rest on a further run, with no atom moved and the spins started along c. All the others leave it out.", "The hull is built from a list of measured and predicted phases of these elements, in the same method. Most of those were relaxed by a learned potential and then loosely by DFT, which in a few left the potential's cell as it was.", "The energies of the metals with a U, and of O₂, F₂ and Cl₂, each have a shift that is fitted to measured formation enthalpies.", "A label such as Cl1 counts that element's sites, in the structure's order.", "The formation energy is relative to bcc Cs, solid Hg, Ni's fitted energy and Cl₂'s fitted energy.", "Our list of phases has no other structure of this formula, so none was compared.", "Its gap is called direct or indirect in the zone of the magnetic cell, which is twice as large as the crystal's primitive cell and folds its bands.", "Its two gaps alone don't show whether spin–orbit coupling has inverted the bands.", "In our tests on five chlorides and bromides, the gap in r²SCAN with a U was up to 1.5 eV too narrow.", "r²SCAN+U+rVV10 can choose the wrong magnetic order, or give one to a crystal that really has none."], "caution": "Some of these results are doubtful; see the notes after them.", "structure": {"cell": {"a": 6.715, "b": 10.731, "c": 7.775, "beta": 92.65}, "sites": [["Cs", "2a", 0, 0, 0], ["Hg", "2b", 0, 0.6797, 0.5], ["Ni", "2b", 0, 0.336, 0.5], ["Cl", "4c", 0.1303, 0.4976, 0.6824], ["Cl", "4c", 0.1626, 0.1987, 0.6931], ["Cl", "4c", 0.2055, 0.8335, 0.6754]], "relaxed_in": "r²SCAN+U+rVV10 (U = 2.4 eV on Ni)", "before_relaxation": {"source": "a calculated one from the Alexandria database", "space_group": "C2", "cell": {"a": 7.007, "b": 11.028, "c": 7.658, "beta": 93.84}, "sites": [["Cs", "2a", 0, 0, 0], ["Hg", "2b", 0, 0.6791, 0.5], ["Ni", "2b", 0, 0.3279, 0.5], ["Cl", "4c", 0.1305, 0.4733, 0.6728], ["Cl", "4c", 0.1531, 0.1892, 0.6713], ["Cl", "4c", 0.2227, 0.8162, 0.697]]}}, "values": {"formation_energy_eV_per_atom": -1.028, "energy_above_hull_meV_per_atom": 130, "band_gap_eV": 0.3, "gap_is_direct": false, "least_direct_gap_eV": 0.34, "density_g_per_cm3": 3.59, "volume_Å3_per_atom": 31.09, "magnetic_order": "antiferromagnetic", "kind_of_order_is_decided_in_this_method": false, "net_moment_μB_per_formula_unit": 0.0, "formation_energy_with_spin_orbit_eV_per_atom": -1.029, "band_gap_with_spin_orbit_eV": 0.29, "dimensions_of_bonding": 3, "is_polar": true, "nearest_neighbours_Å": {"Ni–Cl": 2.34, "Hg–Cl": 2.51, "Cs–Cl": 3.42}, "neighbours": {"Cs": "6 Cl (4 at 3.42 and 2 at 3.43 Å)", "Hg": "6 Cl (2 at 2.51, 2 at 2.55 and 2 at 2.78 Å) [HgCl₆ octahedron, uneven bonds, angles 79 to 98°]", "Ni": "6 Cl (2 at 2.34, 2 at 2.38 and 2 at 2.45 Å) [NiCl₆ octahedron, angles 86 to 102°]", "Cl1": "1 Ni at 2.38 Å, 1 Hg at 2.55 Å (Ni–Cl–Hg 97°) and 1 Cs at 3.42 Å", "Cl2": "1 Ni at 2.34 Å, 1 Hg at 2.78 Å (Ni–Cl–Hg 94°) and 1 Cs at 3.42 Å", "Cl3": "1 Ni at 2.45 Å, 1 Hg at 2.51 Å (Ni–Cl–Hg 98°) and 1 Cs at 3.43 Å"}, "shortest_distances_of_other_pairs_Å": {"Hg–Ni": 3.69}, "lowest_mixture_of_other_formulas": [{"formula": "CsHg5Cl11", "space_group": "C2/m", "share_of_atoms": 0.378, "formation_energy_eV_per_atom": -0.974, "structure_is_from": "the Materials Project"}, {"formula": "CsNiCl3", "space_group": "P6_3/mmc", "share_of_atoms": 0.259, "formation_energy_eV_per_atom": -1.611, "structure_is_from": "the Materials Project"}, {"formula": "CsCl4", "space_group": "P2_1/c", "share_of_atoms": 0.185, "formation_energy_eV_per_atom": -1.016, "structure_is_by_analogy": true}, {"formula": "NiCl2", "space_group": "R-3m", "share_of_atoms": 0.178, "formation_energy_eV_per_atom": -1.039, "structure_is_from": "the Materials Project"}], "energy_above_that_mixture_meV_per_atom": 130}, "notes_on_the_results": {"notes": ["The magnetic order is undecided, since the lowest states are too close to rank with confidence.", "The gap depends on the order: in r²SCAN+U+rVV10 and on the same k-points, another state, with a net moment of 1.0 μB per formula unit, has a gap that is 0.11 eV narrower.", "Occupations of the d shells' natural orbitals, out of 1 for each spin, with U = 2.4 eV on Ni: Ni, majority 1.00 × 4, 0.97 and minority 1.00 × 2, 0.99, 0.20, 0.17.", "The electrons with a U may settle in several states, and this is the lowest that a search found in this cell."]}, "run_times": {"relaxation_and_ground_state": ["The learned potential PET-OMat, first guess at the structure, which DFT may not use (9 atoms): 7 s on 4 vCPUs (AMD EPYC).", "r²SCAN+U+rVV10 single point, 5 runs (9 atoms): from 32 s (63 k-points, light settings) to 81 s (45 k-points, spin-polarised) on 4 vCPUs, summing to 5.0 min.", "r²SCAN+U+rVV10 single point, 24 runs (spin-polarised): from 21 s (18 atoms, 12 k-points, light settings) to 2.1 min (18 atoms, 90 k-points) on 16 vCPUs, summing to 24 min.", "r²SCAN+U+rVV10 search for the lowest filling of the orbitals, 2 runs (spin-polarised, light settings): 30 s (9 atoms, 12 k-points) and 59 s (18 atoms, 6 k-points) on 4 vCPUs.", "r²SCAN+U+rVV10 relaxation, 2 runs (spin-polarised): 10 min (9 atoms, 63 k-points, 20 steps) and 19 min (18 atoms, 32 k-points, 18 steps) on 16 vCPUs (AMD EPYC).", "r²SCAN+U+rVV10 single point with band energies, 2 runs (18 atoms, 90 k-points, spin-polarised): 3.5 min (bands at 60 k-points) and 5.0 min (bands at 143 k-points) on 16 vCPUs (Intel Xeon).", "r²SCAN+U+rVV10+SOC single point with band energies, 2 runs (18 atoms, 24 k-points): 4.2 min (bands at 15 k-points) and 32 min (with a search for the band edges) on 16 vCPUs.", "Together these used 27 vCPU-hours."]}}